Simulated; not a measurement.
{"formula": "Bi2Ga2Al2O9", "space_group": "Pbam", "property": "effective masses", "method": {"name": "r²SCAN without spin–orbit coupling or phonons, as the bare bands' conductivity masses, averaged over each edge's carriers at 300 K", "program": "The DFT code and BoltzTraP2 26.3.1"}, "notes": ["A carrier's mass is the harmonic mean over directions.", "The distance to the next band is the least at one k-point, among the states within 0.1 eV of the edge.", "Spin–orbit coupling on its heavy atoms can change the masses markedly.", "Coordinates of k are in the reciprocal axes of the conventional cell.", "The remaining notes are on the crystal's structure and ground state.", "With spin–orbit coupling a gap in r²SCAN is usually too narrow, so it needn't be nearer the real one than the gap without."], "caution": "Some of these results are doubtful; see the notes after them.", "structure": {"cell": {"a": 7.843, "b": 8.255, "c": 5.833}, "sites": [["Bi", "4g", 0.1766, 0.3276, 0], ["Ga", "4e", 0, 0, 0.2614], ["Al", "4h", 0.1455, 0.6591, 0.5], ["O", "2d", 0, 0.5, 0.5], ["O", "4g", 0.1489, 0.0646, 0], ["O", "4h", 0.142, 0.0887, 0.5], ["O", "8i", 0.1272, 0.7863, 0.251]], "relaxed_in": "r²SCAN", "starting_structure": "a calculated one from the Alexandria database"}, "values": {"electron_mass_mₑ": 0.64, "electron_masses_by_direction_mₑ": {"along a": 0.5, "along c": 0.51, "along b": 1.4}, "electron_density_of_states_mass_mₑ": 0.69, "effective_density_of_conduction_states_at_300_K_per_cm3": 1.4e+19, "conduction_bottom_at": "zone-boundary point k = (0, 0, 0.5)", "distance_to_the_next_conduction_band_eV": 0.64, "hole_mass_mₑ": 3.4, "hole_masses_by_direction_mₑ": {"along a": 2.0, "along b": 3.6, "along c": 10}, "hole_density_of_states_mass_mₑ": 6.8, "effective_density_of_valence_states_at_300_K_per_cm3": 4.5e+20, "valence_top_at": "near k = (0, 0.24, 0)", "distance_to_the_next_valence_band_eV": 0.0}, "ground_state": {"method": "r²SCAN", "program": "dft", "energy_above_hull_meV_per_atom": 13, "magnetic_order": "none"}, "notes_on_the_results": {"notes": ["The remaining notes are on the crystal's structure and ground state.", "The crystal lies 13 meV per atom above another structure of this formula, one from the Materials Project in space group Pbam too but with its atoms arranged differently.", "Without spin–orbit coupling, a wide gap in r²SCAN of an oxide of Bi is typically within about 10% of the measured edge of absorption."], "on_the_method": {"known_error": "We have no test on bands as narrow as its holes', whose masses depend strongly on the functional, and whose real carriers often hop as small polarons."}}, "run_times": {"this_property": ["r²SCAN single point with band energies, 5 runs (30 atoms, 24 k-points): from 13 s (bands at 36 k-points) to 43 s (bands at 320 k-points) on 16 vCPUs (AMD EPYC), summing to 2.3 min.", "r²SCAN single point with band energies (30 atoms, 24 k-points, bands at 1 k-point): 13 s on 4 vCPUs (AMD EPYC).", "BoltzTraP2, band interpolation and Boltzmann transport (30 atoms, 8 bands, 463 irreducible k-points): 5 s on 4 vCPUs (AMD EPYC).", "Together these used 39 vCPU-minutes."]}}